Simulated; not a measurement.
{"formula": "MoBr3", "space_group": "Pmmn", "property": "relaxed structure and ground state", "method": {"name": "HSEsol", "program": "dft", "in_general": "The crystal is relaxed with density functional theory in a plane-wave PAW code, using HSEsol, a hybrid of PBEsol with a quarter of exact exchange at short range, with spin. DFT starts from a learned potential's guess (PET-MAD or PET-OMat) where that lies near the starting structure, and from the starting structure too where the guess goes far. A few collinear magnetic orders are tried wherever a moment survives, and the relaxation keeps the starting symmetry unless such an order lowers it. All this is at 0 K, for perfectly ordered crystals, without zero-point energy, spin–orbit coupling, a Hubbard U or long-range dispersion forces. Here r²SCAN relaxes each crystal first and searches its magnetic orders. HSEsol then relaxes it again on a coarser k-mesh, and its energy is corrected to the usual mesh by the change that r²SCAN shows between the two. In HSE06, where we tested it, that leaves an error of about 2 meV per atom in an insulator, and up to 20 in a metal. Where both functionals give a crystal no moments and a gap of over 0.15 eV, and r²SCAN shows that the coarser mesh displaces its structure, that is corrected in the same way.", "caveats": ["HSEsol keeps HSE06's screening length, which HSE06's authors chose partly by its agreement with 13 solids' measured band gaps, and this crystal may have been among them."]}, "structure": {"origin_choice": 2, "cell": {"a": 6.133, "b": 11.857, "c": 6.844}, "sites": [["Mo", "4f", 0.0067, 0.25, 0.248], ["Br", "2a", 0.25, 0.25, 0.9446], ["Br", "2b", 0.25, 0.75, 0.4548], ["Br", "4e", 0.25, 0.0983, 0.3997], ["Br", "4e", 0.25, 0.6014, 0.9006]], "relaxed_in": "HSEsol", "starting_structure": "a measured one from the Crystallography Open Database", "before_relaxation": {"space_group": "Pmmn", "origin_choice": 2, "cell": {"a": 6.077, "b": 11.442, "c": 6.605}, "sites": [["Mo", "4f", 0.0135, 0.25, 0.2461], ["Br", "2a", 0.25, 0.25, 0.9273], ["Br", "2b", 0.25, 0.75, 0.4427], ["Br", "4e", 0.25, 0.0896, 0.4069], ["Br", "4e", 0.25, 0.5955, 0.9082]]}}, "values": {"volume_Å3_per_atom": 31.1, "density_g_per_cm3": 4.48, "formation_energy_eV_per_atom": -0.797, "band_gap_eV": 2.62, "least_direct_gap_eV": 2.68, "magnetic_order": "antiferromagnetic", "net_spin_moment_μB_per_formula_unit": 0.0, "largest_atomic_spin_moment_μB": 1.95}, "measured": ["Measured at 298 K: a = 6.077 Å, b = 11.442 Å and c = 6.605 Å (Merlino et al., Chemistry of Materials, 2004; COD 4000455). The relaxed volume is 8.4% larger. In the measured cell, the relaxed fractional coordinates put every atom within 0.12 Å of its measured place."], "notes_on_the_results": {"notes": ["Relaxed MoBr₃: space group Pmmn, 16 atoms in the primitive cell, 31.10 Å³ per atom, 4.48 g/cm³", "Neighbours: Mo has 6 Br (3 at 2.56 and 3 at 2.57 Å) and 2 Mo at 2.98 and 3.15 Å [MoBr₆ octahedron]. Br1 has 2 Mo at 2.56 Å (71° apart). Br2 has 2 Mo at 2.57 Å (75° apart). Br3 has 2 Mo at 2.56 Å (71° apart). Br4 has 2 Mo at 2.57 Å (75° apart).", "The strongest bonds, judged by their lengths, form chains, and the shortest contact between those is Br–Br at 4.09 Å.", "DFT ends in this structure both from the starting structure and from a learned potential's guess. Those two relaxations were in r²SCAN, from whose result HSEsol went on.", "Formation energy: −0.797 eV per atom, from bcc Mo (space group Im-3m) and solid Br₂ (space group Cmce).", "Magnetism: antiferromagnetic, with no net moment. Spins are opposed in all of the Mo–Mo pairs at 2.98 Å and in all at 3.15 Å. The spins form alternating (110) layers, 2.8 Å apart. The moments within atomic spheres, whose radii are about 0.4 of each atom's shortest bond and so grow with it, are Mo ±1.95 μB. r²SCAN searched the magnetic orders from 24 collinear starts, and its best with opposed spins was then relaxed in HSEsol, as were parallel spins. In HSEsol it lies 131 meV per Mo below them. Their moments differ in size, with 1.43 μB on an atom of Mo for parallel spins and 1.95 for opposed, so they may differ in their spin state too. So that difference isn't given as the energy between orders.", "r²SCAN had relaxed the crystal to 31.34 Å³ per atom.", "Band gap (HSEsol): 2.62 eV, indirect, from the zone-boundary point k = (0.5, 0, 0.5) to the zone-boundary point k = (0.5, 0.5, 0). The least direct gap is 2.68 eV, at the zone-boundary point k = (0.5, 0.5, 0). On this structure r²SCAN's gap is 1.91 eV, and direct. Here k is in the reciprocal axes of the conventional cell."]}, "run_times": {"this_calculation": ["r²SCAN single point, 21 runs (16 atoms): from 8 s (30 k-points, light settings) to 25 s (36 k-points, spin-polarised, light settings) on 4 vCPUs (AMD EPYC), summing to 5.8 min.", "r²SCAN single point, 35 runs (spin-polarised): from 6 s (32 atoms, 15 k-points, light settings) to 27 s (32 atoms, 12 k-points, light settings) on 16 vCPUs, summing to 7.7 min.", "r²SCAN relaxation, 21 runs: from 8 s (16 atoms, 80 k-points, 2 steps) to 3.1 min (32 atoms, 40 k-points, spin-polarised, 2 steps) on 16 vCPUs, summing to 14 min.", "r²SCAN single point (16 atoms, 24 k-points, spin-polarised, light settings): 51 s on 4 vCPUs (AMD EPYC).", "HSEsol single point, 4 runs (16 atoms, 18 k-points, spin-polarised): 3.7 to 5.1 min each on 16 vCPUs, summing to 18 min.", "PBEsol+U single point, 6 runs (16 atoms, 8 k-points, spin-polarised): 7 to 17 s each on 4 vCPUs (AMD EPYC), summing to 76 s.", "PBEsol+U single point (16 atoms, 8 k-points, spin-polarised): 7 s on 4 vCPUs (AMD EPYC).", "PBEsol+U search for the lowest filling of the orbitals (16 atoms, 8 k-points, spin-polarised, light settings): 2.1 min on 4 vCPUs (AMD EPYC).", "HSEsol relaxation, 2 runs (16 atoms, 18 k-points, spin-polarised): 13 min (8 steps) and 16 min (7 steps) on 16 vCPUs (AMD EPYC).", "r²SCAN single point with band energies, 5 runs (16 atoms, 72 k-points, spin-polarised): from 13 s (bands at 8 k-points) to 1.7 min (bands at 59 k-points) on 16 vCPUs (AMD EPYC), summing to 4.2 min.", "HSEsol single point with band energies (16 atoms, 18 k-points, bands at 3 k-points, spin-polarised): 2.6 min on 16 vCPUs (AMD EPYC).", "Together these used 21 vCPU-hours."]}}